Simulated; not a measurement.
{"formula": "TiCo2Ir", "space_group": "P4/mmm", "property": "magnetic moments under pressure", "method": {"name": "r²SCAN, from cells of slightly less and more volume with the shape and atoms relaxed, at 0 K", "program": "dft", "known_error": "In our tests of r²SCAN on three strongly magnetic metals, the net moment's fall with pressure was within 12% of the measured one in two of them, but three times too small in YFe₂, and in 29 crystals whose d ln m/d ln V was 1 or more, another meta-GGA found no magnetic order in half, and typically differed by a factor of two in the rest."}, "notes": ["The values leave out spin–orbit coupling.", "The remaining notes are on the crystal's structure and ground state.", "r²SCAN puts the magnetic metals Cr, Fe and Co too low in energy beside many of their compounds, so one that has been made can seem unstable, most of all where that element is among its competing phases.", "r²SCAN can give a metal moments that are too large, or that the real one lacks, and can choose the wrong order."], "caution": "The crystal's structure or ground state is in some doubt; see the notes after the results.", "structure": {"cell": {"a": 3.651, "c": 3.833}, "sites": [["Ti", "1a", 0, 0, 0], ["Co", "2e", 0, 0.5, 0.5], ["Ir", "1c", 0.5, 0.5, 0]], "relaxed_in": "r²SCAN", "starting_structure": "a calculated one from the Open Quantum Materials Database"}, "values": {"log_moment_slope_with_log_volume": 1.17, "hydrostatic_bulk_modulus_GPa": 212}, "ground_state": {"method": "r²SCAN", "program": "dft", "energy_above_hull_meV_per_atom": 77, "magnetic_order": "ferromagnetic", "kind_of_order_is_decided_in_this_method": false}, "notes_on_the_results": {"notes": ["With 2% less and more volume (steps of 0.02 in ln V), and the shape and atoms relaxed, in the same magnetic order, the pressure changes by +4.39 and −4.07 GPa, which is a bulk modulus of 212 GPa. Each 1% of volume changes a by 0.26% and c by 0.47%.", "The integral of the spin density's size, which is 1.11 μB per atom, changes by −2.57% when squeezed and by +2.11% when stretched, so d ln m/d ln V is 1.17. The net moment changes by −0.039 and +0.027 μB per formula unit.", "The remaining notes are on the crystal's structure and ground state.", "The magnetic order is undecided, since the lowest states are too close to rank with confidence."]}, "run_times": {"this_property": ["r²SCAN relaxation in a fixed cell, 5 runs (4 atoms, 3,888 k-points, spin-polarised, 1 step): 14 to 26 s each on 16 vCPUs (Intel Xeon), summing to 1.9 min."]}}